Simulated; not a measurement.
{"material": "amorphous Mo₆₇Si₃₃", "nominal_atomic_percent": {"Mo": 67.0, "Si": 33.0}, "how_its_cells_were_made": "The learned potential PET-MAD-S 1.6 cooled 6 melts of about 100 atoms (starting temperature 2400 to 2900 K) at 26 to 32 K/ps, with its pressure corrected to DFT's, to 45% of their starting temperature, and then to 300 K in a few ps. VASP, in r²SCAN at one k-point, without spin, then relaxed each glass's atoms and volume at 0 K. So fast a quench leaves more disorder than a real glass has, and the composition may really crystallise or unmix.", "cell": "Number 4 of 6. One cell's values scatter about the glass's.", "atoms_in_the_cell": {"Mo": 67, "Si": 33}, "structure": {"method": "A learned potential's quench, relaxed in r²SCAN by VASP.", "cubic_cell_side_angstrom": 11.416, "positions_angstrom": {"Mo": [[9.31, 5.14, 10.54], [5.89, 10.18, 9.71], [11.18, 10.99, 0.83], [3.97, 0.58, 7.96], [10.0, 1.9, 10.83], [9.49, 1.1, 2.46], [6.39, 6.66, 6.25], [5.62, 1.69, 10.09], [0.72, 6.29, 0.88], [1.36, 8.78, 1.94], [5.48, 10.97, 0.88], [10.45, 5.6, 4.88], [4.23, 8.65, 11.34], [5.48, 6.45, 1.58], [5.31, 3.48, 2.94], [11.05, 3.32, 6.49], [2.93, 5.02, 8.89], [6.23, 4.24, 0.5], [10.5, 10.01, 3.64], [10.35, 10.67, 9.83], [6.58, 2.55, 7.27], [1.56, 7.33, 7.97], [4.44, 8.96, 2.55], [4.17, 1.92, 0.91], [1.94, 1.34, 5.44], [1.41, 5.95, 3.57], [4.57, 2.29, 5.57], [10.0, 7.91, 0.24], [2.58, 2.16, 9.74], [4.25, 4.83, 6.65], [6.98, 8.78, 0.96], [1.26, 2.06, 0.78], [0.88, 8.84, 10.63], [5.03, 9.06, 5.04], [2.89, 1.89, 3.12], [7.56, 5.23, 3.42], [7.93, 0.56, 8.8], [0.19, 3.36, 9.37], [1.1, 0.6, 7.86], [7.94, 0.3, 0.08], [3.08, 4.39, 1.83], [10.02, 5.54, 2.25], [8.95, 3.44, 8.43], [2.47, 10.46, 3.86], [10.65, 5.6, 7.71], [8.34, 4.58, 6.15], [9.61, 10.53, 6.96], [2.87, 9.58, 9.14], [2.63, 10.98, 1.27], [7.43, 8.77, 7.83], [4.35, 6.18, 4.05], [10.74, 1.2, 5.14], [7.07, 7.22, 10.27], [1.6, 5.36, 6.14], [7.23, 10.59, 3.02], [11.29, 7.97, 5.88], [6.15, 4.69, 9.02], [9.86, 7.95, 8.86], [4.95, 0.41, 3.38], [7.31, 2.14, 4.36], [7.92, 9.06, 5.15], [2.59, 9.6, 6.54], [8.41, 3.36, 1.55], [4.73, 7.51, 8.5], [8.71, 7.91, 2.95], [0.58, 3.44, 3.41], [6.62, 11.31, 6.18]], "Si": [[7.98, 6.27, 1.0], [2.58, 7.1, 10.24], [4.79, 6.16, 10.59], [1.79, 4.35, 11.09], [10.3, 1.36, 8.33], [4.41, 2.99, 8.29], [0.46, 10.5, 5.7], [8.99, 7.17, 6.42], [4.17, 3.83, 10.7], [0.17, 6.25, 9.9], [5.01, 9.76, 7.45], [6.44, 7.6, 3.66], [10.96, 3.75, 0.87], [7.74, 2.83, 10.46], [0.38, 9.51, 8.06], [8.14, 6.02, 8.35], [0.66, 0.7, 2.95], [8.72, 1.71, 6.53], [2.08, 3.04, 7.34], [6.67, 1.58, 1.87], [3.61, 7.2, 6.31], [8.68, 0.01, 4.75], [9.13, 9.95, 1.51], [6.08, 4.31, 5.2], [3.81, 0.01, 10.49], [4.11, 11.29, 5.62], [2.99, 4.03, 4.45], [8.25, 9.48, 10.18], [11.08, 7.64, 3.28], [1.26, 0.12, 10.36], [2.55, 8.04, 4.27], [3.05, 6.94, 1.74], [9.49, 3.41, 4.02]]}}, "density": {"method": "The volume that VASP's r²SCAN gave after the learned potential's quench.", "known_error": "Against 31 measured amorphous metals it was 3% high on average, and its root-mean-square error in a change was 9%.", "g_per_cm3": 8.21}, "resistivity": {"method": "Calculated by the Kubo–Greenwood formula, in r²SCAN without spin, by our plane-wave PAW DFT code, at 500 eV on a shifted 3×3×3 mesh. The formula's delta function is broadened to a half-width of 0.1 eV at 1/e of its height. The conductivity is averaged over the axes. The structure is VASP's relaxed one, with no thermal motion, so the temperature enters only by the Fermi function. Spin–orbit coupling, localisation beyond the cell, and a real sample's impurities, voids and surfaces are left out.", "known_error": "It narrowly missed our bar on 93 measured amorphous metals with under 40% of Mn, Fe and Co. It was about 10% low on average, and the root-mean-square error of the logarithm was 26% (32% among films), against 53% for one constant. By a split made afterwards, the 71 that are based on transition metals give 21% against 28%, with 83% of clearly different pairs in the right order, where our bar is 85%. All ten that measure over 300 µΩ cm came out at 0.4 to 0.7 of that. Only one of the 93 held nitrogen, and none was a boride or phosphide of an early transition metal.", "at_300_k_microohm_cm": 151.0, "at_other_broadenings_microohm_cm": {"0.05 eV": 156.0, "0.2 eV": 143.0, "0.4 eV": 139.0}, "notes_on_the_results": {"cautions": ["Among the checked alloys that were calculated at 100 to 200 µΩ cm, one constant did as well as this method (22%), so a small difference from another such alloy may not be real."]}}, "density_of_states": {"method": "Our sums over the same levels, in r²SCAN without spin, by our plane-wave PAW DFT code, each broadened by exp(−x²/s²) with s = 0.15 eV, and counting both spins.", "known_error": "It wasn't checked against measurements. A measured Sommerfeld coefficient is larger than the bare one, by the electrons' coupling to vibrations and spins.", "at_the_fermi_level_per_ev_and_atom": 0.65}, "run_times": ["r²SCAN ground state and Kubo–Greenwood sums in our DFT code (100 atoms): 176 s on 16 vCPUs (AMD EPYC)."]}